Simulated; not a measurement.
{"formula": "InAsS3", "space_group": "Cmc2_1", "property": "point defect", "of": {"defect": "Sn on In's site"}, "method": {"name": "HSE06 supercell at one k-point, with the atoms held where r²SCAN+rVV10 left them after a search in PBEsol, and corrected for its size", "program": "VASP 6.6.1, with our DFT code for the band gap and the permittivities, and pydefect 0.10.1 for the correction"}, "notes": ["Charges from +1 to −1 were calculated, in a supercell of 50 atoms whose images lie 9.7 Å apart. There, at one mean-value k-point, away from Γ, VASP relaxed eleven defect structures with PBEsol, and then, with r²SCAN+rVV10, the best at each charge that the defect held. A relaxation stops, often at its first step in the second functional, once it is predicted to gain under 4 meV more in the first or 8 meV in the second, and that gain is counted. One that runs out of steps may have up to 50 meV left. The size correction (after Kumagai and Oba) uses a static permittivity of 8 to 96 by axis.", "Only the nearest neighbours are listed, so longer bonds may be left out.", "The remaining notes are on the crystal's structure and ground state.", "The gap in r²SCAN+rVV10 is typically 20 to 30% too narrow, by our tests."], "values": {"host_band_gap_eV": 1.5, "stable_charges": [1, -1], "transition_levels": [{"charges": "+1/-1", "above_valence_band_eV": 0.96, "below_conduction_band_eV": 0.53}]}, "structure": {"cell": {"a": 3.692, "b": 18.704, "c": 6.313}, "sites": [["In", "4a", 0, 0.164, 0], ["As", "4a", 0, 0.3546, 0.001], ["S", "4a", 0, 0.0803, 0.3419], ["S", "4a", 0, 0.2505, 0.6501], ["S", "4a", 0, 0.4137, 0.3225]], "relaxed_in": "r²SCAN+rVV10", "starting_structure": "a calculated one from the Alexandria database"}, "ground_state": {"method": "r²SCAN+rVV10", "program": "our DFT code", "energy_above_hull_meV_per_atom": 40, "magnetic_order": "none"}, "notes_on_the_results": {"notes": ["VASP then ran HSE06 on three of the defect's structures and on the perfect cell, with the atoms held. Those are the states that were stable in r²SCAN or might become so, and the hybrid hasn't tested any other charge. The valence-band top is the perfect cell's highest level, moved by r²SCAN's step from its k-point to the true top, and the gap of 1.5 eV is HSE06's by our DFT code.", "As the Fermi level rises through the gap, the defect's charge goes from +1 to −1. (+1/−1) lies 0.96 eV above the valence-band top and 0.53 eV below the conduction-band bottom. It takes more than one electron at once (negative U), and there the charge 0 lies 0.31 eV higher.", "Counting from the valence-band top, the study from r²SCAN+rVV10's energies, in the same gap, has (+1/−1) at 0.97 eV.", "At a charge of +1, it has 6 S at 2.55 to 2.68 Å, where In had 6 S at 2.60 to 2.74 Å. At a charge of −1, it has 6 S at 2.64 to 2.98 Å, where In had 6 S at 2.60 to 2.74 Å."], "on_the_method": {"known_error": "Twenty donors' levels were 0.13 eV from measured ones on average, but the eight deeper than 0.1 eV were 0.3 off and the worst 1.2."}}, "run_times": {"this_property": ["Our DFT code, r²SCAN single point, 2 runs (10 atoms): 10 s (40 k-points) and 15 s (200 k-points) on 4 vCPUs (AMD EPYC).", "Our DFT code, r²SCAN single point with band energies, 3 runs (10 atoms, 40 k-points): from 10 s (bands at 8 k-points) to 21 s (bands at 63 k-points) on 4 vCPUs (AMD EPYC), summing to 45 s.", "Our DFT code, HSE06 single point with band energies (10 atoms, 100 k-points, bands at 2 k-points): 2.2 min on 16 vCPUs (Intel Xeon).", "Our DFT code, r²SCAN single point with band energies (10 atoms, 135 k-points, bands at 4 k-points): 17 s on 4 vCPUs (Intel Xeon).", "Our DFT code, r²SCAN DFPT Γ-point phonons, permittivity and Born charges with their ground state (10 atoms, 60 k-points, 240-point k-mesh for the density and further k-points of its own for the field's response): 67 s on 16 vCPUs (Intel Xeon).", "pydefect, finite-size charge corrections, 12 runs: 2 to 4 s each on 4 vCPUs (Intel Xeon), summing to 34 s.", "Its runs, timed or not, include those on the perfect crystal, and the semilocal search for the defect's structures."]}}